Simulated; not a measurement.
{"material": "Hf0.5Zr0.5O2 with Ca on 3.12% of the cation sites and compensating vacancies on 1.56% of the O sites, as a (111) film at +3% biaxial strain", "series": ["Hf0.5Zr0.5O2 with 1 X on cation sites and 1 anion vacancy, in a cell of 32 formula units, as a (111) film at +3% strain: the element X changes", "Hf0.5Zr0.5O2 with 1 Ca on cation sites and 1 anion vacancy, in a cell of 32 formula units, as a (111) film: the strain changes", "Fluorite oxides with 1 Ca on cation sites and 1 anion vacancy, in a cell of 32 formula units, as a (111) film at +3% strain: the host changes"], "method": "Plane-wave PAW DFT in our DFT code, with static nuclei, in a neutral periodic cell of 32 formula units, Zr16Hf15CaO63. Structures were searched with the learned potential PET-MAD, which also proposed the steps, and relaxed on r²SCAN+rVV10's forces at the k-point (¼, ¼, ¼). Values in r²SCAN, PBEsol and LDA are each relaxed again in that functional, on its own lattice, and HSE06's are single points on the r²SCAN+rVV10 structures. Energies, gaps and charges are taken on four k-points that include Γ, after a search for lower electronic states, which also tries spin in the main method, and in the others if the gap is narrow. A gap is between the last filled and the first empty level there, a defect's included. The smooth cutoff is centred at 570 eV, or 510 eV in HSE06. The film is a bulk cell with no surfaces, whose plane is held at this strain from the same composition's stress-free polar phase (positive is tensile). It can stretch and shear out of that plane. The polar phase's long axis is a, its polar and spacer layers alternate along b, and its polar axis is c. Space groups are those of the pure oxides. The starting state was tested for a plateau by relaxing its atoms further, towards 0.001 eV/Å, and then its cell if they moved, and any fall of over 0.5 meV per formula unit was kept. The reversed states and any minimum on a route weren't tested so. The cations are in one fixed quasi-random arrangement. Coordinations are Hoppe's effective ones, with their weighted bond lengths. The dopants' and vacancies' sites aren't searched again in the reversed state, so it can differ in energy. Uniform reversal is a climbing elastic band on which the rows of anions along c are held in step, as is the ions' net shift along a and b. The atoms are otherwise free. A barrier is its top over the starting state. That top wasn't tested for a second unstable direction, so a lower way may lie beside it. The polarisation is half the charge that a reversal moves along c, by Berry phases. Those phases, and the images' and the reversed state's energies, are at (¼, ¼, ¼). The steepest slope is the field along c at which the band's own path would run downhill throughout. Nothing is relaxed in a field, so it only estimates the intrinsic coercive field. Real films switch by nuclei and moving walls, at lower fields. The free path holds no atoms, and its barrier depends on the cell's size. It was searched with PET-MAD, on which its way between the saddles rests. The other methods have only the saddle that is highest in the main one.", "known_errors": ["The checks against measurements give mean differences, for r²SCAN+rVV10 unless another method is named. Our marks were set beforehand. A value's is in brackets, and changes between compositions or stresses have to be within 50% of their size, with 80% going the right way.", "The polarisation by the tetragonal route, against spontaneous ones inferred from Y-doped HfO2 films: 12% off on 3 values (mark 20%). This met our marks.", "That polarisation, against √3 times the remanent one of (111) HfO2 films with Ce, Y or Zr: 2.1 times as large on 5 values (mark 20%); the changes are 46% off; 2 of 2 go the right way. This missed our marks. A remanent value counts only the part of a film that is polar and switches.", "The steepest slope of a uniform reversal's energy against its polarisation, on the route where it's least, against the coercive fields along c of (111) HfO2 films with Ce, Y or Zr: 7.7 times as large on 5 values (mark 50%). This missed our marks. Films switch by nuclei and moving walls.", "Barriers have no measured values. Other dopants weren't checked, nor the effects of vacancies or strain.", "VASP's r²SCAN+rVV10 differs by 4% on 22 barriers (of 74 meV per formula unit on average).", "In undoped crystals, on 24 barriers (of 106 meV per formula unit on average), the differences from the RPA are 5% for r²SCAN+rVV10, 7% for r²SCAN, 5% for PBEsol, 9% for LDA and 12% for HSE06.", "The free path is searched twice, the second time harder, and the lower sound one is kept. ", "Our DFT code warns that the Berry phases' mesh is coarse, but 2×2×4 k-points changed 15 polarisations by 0.3% at most.", "Another quasi-random arrangement of the dopants changed 48 uniform barriers by 11% on average, and 37 meV per formula unit at most."], "doubts": ["Some of these results are doubtful; see the notes after them."], "starting_state": {"r²SCAN+rVV10": {"a_b_c_A": [5.316, 5.111, 5.128], "angles_deg": [92.2, 92.3, 92.0], "volume_per_cation_site_A3": 34.75, "by_element": {"Ca": {"coordination": 5.9, "bond_A": 2.327, "bader_charge_e": 1.59}, "Hf": {"coordination": 6.5, "bond_A": 2.137, "bader_charge_e": 2.73}, "Zr": {"coordination": 6.4, "bond_A": 2.152, "bader_charge_e": 2.69}, "O": {"coordination": 3.3, "bond_A": 2.149, "bader_charge_e": -1.36}}, "mean_anion_shifts_from_fluorite_A": {"tetragonal_along_a": 0.357, "polar_along_c": 0.233, "antipolar_along_c": 0.234}, "mean_stress_in_the_plane_GPa": 8.5}, "gap_eV": {"r²SCAN+rVV10": 4.03, "HSE06": 5.16}}, "uniform_reversal": {"by the tetragonal structure": {"motion": "The threefold oxygens go back through their fluorite sites, and the same layers end polar.", "no_band_to_a_reversed_state": "In r²SCAN+rVV10 the reversed state relaxed to a structure nearer to the tetragonal phase. It ended 0.30 Å rms from the pure tetragonal phase, with 0 atoms over 0.7 Å from its sites, and 41% of the way to the polar phase."}, "with the layers changing roles": {"motion": "The spacer layers turn polar as the polar ones turn into spacers. Halfway is the Pbcn structure, or the tetragonal one where the antipolar shift vanishes.", "barrier_meV_per_formula_unit": {"r²SCAN+rVV10": 56.4, "r²SCAN": 34.3, "PBEsol": 56.3, "HSE06": 23.7}, "HSE06_along_the_band": {"about": "The r²SCAN+rVV10 top is image 7, where the start is 0. HSE06 was run on each inner image whose r²SCAN+rVV10 energy over the start is positive and exceeds 80% of HSE06's at that top, and its highest counts as its top. Its own path wasn't relaxed.", "energy_by_image_meV_per_formula_unit": {"2": 10.4, "3": 18.4, "4": 19.7, "5": 16.5, "6": 13.8, "7": 19.2, "8": 23.7, "9": 23.6, "10": 16.7, "the band's end": 6.3}}, "polarisation_uC_per_cm2": {"r²SCAN+rVV10": 40.7, "r²SCAN": 37.8, "PBEsol": 41.4, "LDA": 44.2}, "steepest_slope_as_a_field_there_and_back_MV_per_cm": {"r²SCAN+rVV10": [11.6, 10.7], "r²SCAN": [8.7, 7.8], "PBEsol": [11.7, 10.7]}, "reversed_state's_energy_meV_per_formula_unit": {"r²SCAN+rVV10": 7.4, "r²SCAN": 6.1, "PBEsol": 7.6, "LDA": 10.0}, "no_field": "In LDA the band takes another way, or is too irregular for one.", "antipolar_shift_near_halfway_A": {"r²SCAN+rVV10": 0.32, "r²SCAN": 0.35, "PBEsol": 0.31, "LDA": 0.04}, "r²SCAN+rVV10": {"polarisation_normal_to_the_film_uC_per_cm2": 22.8, "anions'_mean_travel_against_the_cations_A": 0.459, "effective_charge_of_an_anion_over_that_travel_e": -1.95, "images": {"charge_switched_uC_per_cm2": [0.0, 6.9, 14.1, 21.4, 28.5, 35.0, 40.9, 46.4, 52.5, 58.9, 66.0, 73.7, 81.3], "energy_meV_per_formula_unit": [0.0, 6.6, 23.1, 39.9, 50.4, 54.9, 56.0, 56.5, 54.4, 46.1, 30.8, 14.5, 7.4], "largest_force_left_eV_per_A": 0.03}}, "top": {"r²SCAN+rVV10": {"a_b_c_A": [5.503, 5.072, 5.19], "angles_deg": [91.9, 89.5, 90.3], "volume_per_cation_site_A3": 36.2, "by_element": {"Ca": {"coordination": 5.4, "bond_A": 2.31, "bader_charge_e": 1.59}, "Hf": {"coordination": 5.7, "bond_A": 2.088, "bader_charge_e": 2.73}, "Zr": {"coordination": 5.7, "bond_A": 2.108, "bader_charge_e": 2.69}, "O": {"coordination": 2.9, "bond_A": 2.102, "bader_charge_e": -1.36}}, "mean_anion_shifts_from_fluorite_A": {"tetragonal_along_a": 0.472, "polar_along_c": -0.031, "antipolar_along_c": 0.299}, "mean_stress_in_the_plane_GPa": 4.4}, "gap_eV": {"r²SCAN+rVV10": 4.16, "HSE06": 5.31}}}, "across the cation planes": {"motion": "The threefold oxygens go on through a plane of cations, by the Pbcm structure. That moves charge the opposite way to the other two routes.", "barrier_meV_per_formula_unit": {"r²SCAN+rVV10": 162.6, "PBEsol": 159.1, "LDA": 162.7, "HSE06": 184.7}, "polarisation_uC_per_cm2": {"r²SCAN+rVV10": 73.7, "PBEsol": 73.6, "LDA": 72.3}, "steepest_slope_as_a_field_there_and_back_MV_per_cm": {"r²SCAN+rVV10": [17.5, 17.0], "PBEsol": [17.6, 17.7], "LDA": [18.9, 18.2]}, "reversed_state's_energy_meV_per_formula_unit": {"r²SCAN+rVV10": -2.4, "PBEsol": -3.2, "LDA": -1.4}, "r²SCAN+rVV10": {"polarisation_normal_to_the_film_uC_per_cm2": 41.4, "anions'_mean_travel_against_the_cations_A": 0.805, "effective_charge_of_an_anion_over_that_travel_e": -2.02, "images": {"charge_switched_uC_per_cm2": [0.0, 8.9, 20.6, 34.7, 51.2, 69.4, 90.3, 109.8, 125.4, 137.7, 147.4], "energy_meV_per_formula_unit": [0.0, 9.6, 48.8, 100.5, 145.7, 162.1, 143.3, 98.8, 48.4, 7.6, -2.4], "largest_force_left_eV_per_A": 0.04}}, "top": {"r²SCAN+rVV10": {"a_b_c_A": [5.348, 5.051, 5.095], "angles_deg": [93.3, 92.2, 92.3], "volume_per_cation_site_A3": 34.3, "by_element": {"Ca": {"coordination": 6.0, "bond_A": 2.349, "bader_charge_e": 1.59}, "Hf": {"coordination": 6.2, "bond_A": 2.134, "bader_charge_e": 2.72}, "Zr": {"coordination": 5.9, "bond_A": 2.134, "bader_charge_e": 2.67}, "O": {"coordination": 3.1, "bond_A": 2.128, "bader_charge_e": -1.35}}, "mean_anion_shifts_from_fluorite_A": {"tetragonal_along_a": 0.338, "polar_along_c": 0.609, "antipolar_along_c": 0.607}, "mean_stress_in_the_plane_GPa": 9.3}, "gap_eV": {"r²SCAN+rVV10": 3.94, "HSE06": 4.99}}}}, "easiest_uniform_route": {"r²SCAN+rVV10": "with the layers changing roles", "PBEsol": "with the layers changing roles", "HSE06": "with the layers changing roles"}, "lowest_free_path_found": {"search": "PET-MAD relaxed 8 paths, towards 2 reversed states. The one that was kept, by its r²SCAN+rVV10 top, began as the route with the layers changing roles, taken as a moving front. It has 1 high summit in PET-MAD, of which r²SCAN+rVV10 refined 1.", "barrier_meV_per_formula_unit": {"r²SCAN+rVV10": 6.7}, "r²SCAN+rVV10": {"barrier_eV_per_cell": 0.21, "barrier_over_the_lowest_uniform_one": 0.12, "rows_of_oxygen_at_the_top": {"under a fifth of the way": 6, "on their way": 8, "over four fifths of the way": 2}}, "top": {"r²SCAN+rVV10": {"a_b_c_A": [5.268, 5.129, 5.104], "angles_deg": [92.3, 93.1, 92.4], "volume_per_cation_site_A3": 34.37, "by_element": {"Ca": {"coordination": 6.7, "bond_A": 2.341, "bader_charge_e": 1.59}, "Hf": {"coordination": 6.3, "bond_A": 2.121, "bader_charge_e": 2.73}, "Zr": {"coordination": 6.3, "bond_A": 2.141, "bader_charge_e": 2.69}, "O": {"coordination": 3.2, "bond_A": 2.137, "bader_charge_e": -1.36}}, "mean_anion_shifts_from_fluorite_A": {"tetragonal_along_a": 0.316, "polar_along_c": 0.07, "antipolar_along_c": 0.075}, "mean_stress_in_the_plane_GPa": 3.8}, "gap_eV": {"r²SCAN+rVV10": 4.45, "HSE06": 5.6}}}, "changes": {"from": "Hf0.5Zr0.5O2 with Ca on 3.12% of the cation sites and compensating vacancies on 1.56% of the O sites, as a (111) film at 0% biaxial strain", "the barrier to uniform reversal with the layers changing roles, in meV per formula unit": "Not compared, as the two cases' bands pass by different structures halfway.", "the barrier to uniform reversal across the cation planes, in meV per formula unit": {"r²SCAN+rVV10": 11.0, "PBEsol": 6.4, "LDA": 9.6, "HSE06": 6.0, "methods_agree_on_the_sign": "yes among these, but there is no value in r²SCAN"}, "the barrier on the lowest free path found, in meV per formula unit": {"r²SCAN+rVV10": -37.6, "note": "The two paths lead to different reversed states, by different routes, which the methods can rank differently."}, "the polarisation that reverses across the cation planes, in μC/cm²": {"r²SCAN+rVV10": 7.7, "PBEsol": 7.9, "LDA": 6.5, "methods_agree_on_the_sign": "yes among these, but there is no value in r²SCAN"}}, "r²SCAN+rVV10_structure_at_the_top_with_the_layers_changing_roles": {"cell_A": [[11.003, -0.25, -0.097], [0.182, 10.142, -0.097], [0.182, -0.25, 10.375]], "fractional_positions": {"Ca": "0.0138 0.9941 0.0184", "Hf": "0.0337 0.0051 0.5132; 0.9779 0.2509 0.7675; 0.0327 0.4934 0.5114; 0.9779 0.7529 0.2682; 0.2794 0.2521 0.5161; 0.2726 0.7577 0.5190; 0.4757 0.2454 0.2631; 0.4771 0.2508 0.7679; 0.5231 0.4935 0.0214; 0.5255 0.4957 0.5226; 0.4787 0.7427 0.2638; 0.7223 0.0025 0.7656; 0.7724 0.2538 0.0189; 0.7770 0.2539 0.5226; 0.7557 0.7451 0.0321", "Zr": "0.9762 0.2476 0.2624; 0.0165 0.4959 0.0254; 0.9968 0.7317 0.7422; 0.2275 0.9991 0.2578; 0.2207 0.9997 0.7681; 0.2667 0.2474 0.0162; 0.2303 0.5027 0.2605; 0.2238 0.4963 0.7725; 0.2632 0.7554 0.0193; 0.5239 0.9939 0.0191; 0.5268 0.9985 0.5144; 0.4764 0.7459 0.7633; 0.7304 0.0080 0.2596; 0.7259 0.4984 0.2765; 0.7290 0.5087 0.7720; 0.7703 0.7615 0.5244", "O": "0.1670 0.1159 0.1129; 0.0765 0.1111 0.3544; 0.1799 0.1113 0.6027; 0.0811 0.1161 0.8465; 0.0846 0.3814 0.1706; 0.1762 0.3884 0.4209; 0.0833 0.3816 0.6660; 0.1641 0.3797 0.9190; 0.1696 0.6067 0.1057; 0.0753 0.6131 0.3590; 0.1582 0.6278 0.6237; 0.0703 0.6021 0.8633; 0.1013 0.8603 0.1701; 0.1771 0.8894 0.4187; 0.0887 0.8812 0.6568; 0.1552 0.8639 0.9010; 0.4160 0.1310 0.1094; 0.3300 0.1373 0.3592; 0.4271 0.1429 0.6065; 0.3297 0.1378 0.8583; 0.3352 0.3628 0.1689; 0.4230 0.3653 0.4190; 0.3353 0.3686 0.6703; 0.4154 0.3692 0.9185; 0.4122 0.6270 0.1150; 0.3243 0.6433 0.3601; 0.4130 0.6326 0.6095; 0.3249 0.6395 0.8607; 0.3469 0.8706 0.1633; 0.4249 0.8609 0.4187; 0.3411 0.8726 0.6659; 0.4175 0.8661 0.9151; 0.6630 0.1180 0.1106; 0.5758 0.1089 0.3552; 0.6749 0.1147 0.6094; 0.5750 0.1093 0.8586; 0.5841 0.3774 0.1687; 0.6707 0.3837 0.4259; 0.5833 0.3866 0.6751; 0.6688 0.3886 0.9201; 0.6606 0.6110 0.1233; 0.5727 0.6100 0.3669; 0.6672 0.6185 0.6180; 0.5798 0.6210 0.8744; 0.5946 0.8683 0.1606; 0.6776 0.8907 0.4163; 0.5921 0.8769 0.6638; 0.6853 0.8920 0.9242; 0.9019 0.1454 0.1171; 0.8266 0.1422 0.3622; 0.9258 0.1430 0.6042; 0.8294 0.1363 0.8593; 0.8369 0.3826 0.1631; 0.9170 0.3713 0.4185; 0.8318 0.3702 0.6756; 0.9138 0.3673 0.9188; 0.9138 0.6430 0.1105; 0.8209 0.6485 0.3605; 0.9156 0.6274 0.6036; 0.8318 0.6613 0.8660; 0.8431 0.8746 0.1581; 0.9236 0.8674 0.4263; 0.8440 0.8655 0.6890"}}, "notes_on_the_results": {"doubts": ["In LDA the band with the layers changing roles settled on another way than in r²SCAN+rVV10, so its top (24.2 meV per formula unit) isn't counted as this route's barrier.", "In r²SCAN, the reversed state of the route across the cation planes distorted past our own limits for counting it as that phase, or changed its variant. It ended 0.33 Å rms from the pure polar phase, with 7 atoms over 0.7 Å from its sites, and 43% of the way to the monoclinic phase.", "The structure found as the free path's top lies no higher than an end of its path in HSE06 (4.9 meV per formula unit), so it's no top there, and isn't given as a barrier.", "r²SCAN+rVV10 found no saddle near the free path's top, which was only relaxed across PET-MAD's path, and wasn't relaxed in other functionals.", "The free path's top lies at 1.40 eV a cell in PET-MAD and 0.21 in r²SCAN+rVV10, where an atom has moved 0.73 Å from the path. So the search is a poor guide here, and it wasn't tested that this saddle still joins the two states."]}, "run_times": ["tighter r²SCAN+rVV10 relaxations of the phases in our DFT code, 5 runs (95 atoms): 54 to 121 s each on 8 vCPUs (AMD EPYC, Intel Xeon).", "one route's r²SCAN+rVV10 relaxations and elastic bands in our DFT code, with starts and steps from PET-MAD, 3 runs (95 atoms): 659 to 1,510 s each on 8 vCPUs (AMD EPYC, Intel Xeon).", "a search for paths with PET-MAD, and its r²SCAN+rVV10 saddles in our DFT code, 2 runs (95 atoms): 831 to 1,080 s each on 16 vCPUs (Intel Xeon).", "r²SCAN+rVV10 single points in our DFT code, with a search for lower electronic states and Bader charges (95 atoms): 1,554 s on 8 vCPUs (AMD EPYC).", "the phases, bands and saddle relaxed again in r²SCAN, in our DFT code, with steps from PET-MAD (95 atoms): 3,178 s on 8 vCPUs (Intel Xeon).", "tighter r²SCAN relaxations of the phases in our DFT code (95 atoms): 749 s on 8 vCPUs (Intel Xeon).", "r²SCAN single points in our DFT code, with a search for lower electronic states (95 atoms): 1,860 s on 8 vCPUs (Intel Xeon).", "the phases, bands and saddle relaxed again in PBEsol, in our DFT code, with steps from PET-MAD (95 atoms): 2,646 s on 8 vCPUs (Intel Xeon).", "tighter PBEsol relaxations of the phases in our DFT code (95 atoms): 299 s on 8 vCPUs (Intel Xeon).", "PBEsol single points in our DFT code, with a search for lower electronic states (95 atoms): 255 s on 8 vCPUs (Intel Xeon).", "the phases, bands and saddle relaxed again in LDA, in our DFT code, with steps from PET-MAD (95 atoms): 3,538 s on 8 vCPUs (Intel Xeon).", "tighter LDA relaxations of the phases in our DFT code (95 atoms): 183 s on 8 vCPUs (AMD EPYC).", "LDA single points in our DFT code, with a search for lower electronic states (95 atoms): 134 s on 8 vCPUs (AMD EPYC).", "HSE06 single points in our DFT code, with a search for lower electronic states (95 atoms): 5,326 s on 16 vCPUs (Intel Xeon).", "r²SCAN+rVV10 single points in our DFT code, with a search for lower electronic states and Berry phases (95 atoms): 1,944 s on 8 vCPUs (Intel Xeon).", "r²SCAN single points in our DFT code, with a search for lower electronic states and Berry phases (95 atoms): 1,092 s on 8 vCPUs (Intel Xeon).", "PBEsol single points in our DFT code, with a search for lower electronic states and Berry phases (95 atoms): 1,375 s on 8 vCPUs (Intel Xeon).", "LDA single points in our DFT code, with a search for lower electronic states and Berry phases (95 atoms): 589 s on 8 vCPUs (Intel Xeon).", "HSE06 single points in our DFT code, with a search for lower electronic states, 2 runs (95 atoms): 14 to 85 s each on one H100."]}